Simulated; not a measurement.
{"formula": "Ca2Yb(BO3)2", "space_group": "C2/m", "property": "orbital make-up of the electronic states", "method": {"name": "r²SCAN, with Löwdin's projections of the states", "program": "our DFT code", "known_error": "In our tests on 61 crystals, our DFT code and VASP agreed within 0.05 eV on a centre and 1 point on a share nine times in ten, but another choice of orbitals often changes a share by 10 to 60% of itself, and typically moves a centre by 0.1 eV, or by 0.3 for an early metal's d and 0.7 for a metal's p."}, "notes": ["Our DFT code projects the states on free atoms' orbitals, made orthogonal by Löwdin's method, and our own script averages over energy, so counts and shares are approximate.", "A shell's centre is the mean energy of the middle 80% of its filled states, over all its element's atoms, and its marks are the means around their 10% and 90% points. Its count includes its share of the bonds, so a formally empty shell has one too.", "What a shell has below the lowest energy that is counted, as in the 2s bands of N, O and F, is left out, so its count can be short.", "Energies are from the Fermi level, and states are counted down to −12 eV. A shell may have gaps between its marks, so its centre is a mean and needn't be a level. Weight in a distant band can pull a mark far out, and the centre too.", "Densities of states are of both spins, and are converged to about 5%, except beside narrow peaks and in dips. Those at the Fermi level are averaged over about 0.1 eV, so beside a steep edge they take in its tail.", "The rest of the states lies in shells that aren't named, such as most elements' outer s, or in no orbital, as between the atoms. Most metals' empty p shells aren't projected on, so their neighbours' counts and shares take in part of that weight.", "The empty d shell of Ca is projected on for the shares, and not for the counts.", "The d shells of Ca and Yb are wide enough to take in part of the neighbours' states, so their weight in the filled states and at the Fermi level can be too high.", "These states are calculated without spin–orbit coupling, which would split Yb 4f.", "The remaining notes are on the crystal's structure and ground state.", "r²SCAN binds trivalent Yb too weakly, by about 0.6 eV for each Yb atom beyond its usual error, and divalent YbCl₂ by 0.4, in our tests against measurement."], "caution": "The crystal's structure or ground state is in some doubt; see the notes after the results.", "values": {"filled_shells": {"Yb 5d": {"electrons_per_atom": 1.0, "centre_eV": -7.52, "lower_mark_eV": -9.9, "upper_mark_eV": -5.3}, "Yb 4f": {"electrons_per_atom": 13.8, "centre_eV": -0.14, "lower_mark_eV": -0.2, "upper_mark_eV": 0.0}, "B 2p": {"electrons_per_atom": 1.1, "centre_eV": -8.72, "lower_mark_eV": -9.4, "upper_mark_eV": -7.2}, "O 2p": {"electrons_per_atom": 5.0, "centre_eV": -7.02, "lower_mark_eV": -9.7, "upper_mark_eV": -5.1}}, "states_at_the_fermi_level_per_eV_per_atom": null, "mean_states_per_eV_per_atom_in_ranges_from_the_fermi_level": {"−1.5 to 0 eV": 0.85, "−0.3 to 0 eV": 4.24, "0 to 0.3 eV": 0.031, "0 to 1.5 eV": 0.13}, "shares_at_the_fermi_level_percent": {"Yb 4f": 97, "O 2p": 1, "Ca 3d": 1, "the rest": 1}, "states_at_the_fermi_level_per_eV_per_atom_of_its_element": null}, "structure": {"cell": {"a": 8.943, "b": 5.189, "c": 6.276, "beta": 118.79}, "sites": [["Ca", "4i", 0.2024, 0, 0.6751], ["Yb", "2a", 0, 0, 0], ["B", "4i", 0.4606, 0, 0.2546], ["O", "4i", 0.2866, 0, 0.1286], ["O", "8j", 0.0534, 0.2717, 0.3183]], "relaxed_in": "r²SCAN", "starting_structure": "a calculated one from the Alexandria database"}, "ground_state": {"method": "r²SCAN", "program": "our DFT code", "energy_above_hull_meV_per_atom": 90, "magnetic_order": "none"}, "notes_on_the_results": {"notes": ["No value is given for the states at the Fermi level, since the states vary too steeply with energy there for an average to describe them.", "Within 1.5 eV of the Fermi level the density of states, per eV and atom and averaged over about 0.1 eV, is highest (4.46) at −0.15 eV. It stays above half of that from −0.28 to +0.03 eV. Unaveraged, it is under 0.002, as in a gap or a very light band, from about −4.27 to −0.32 eV.", "The remaining notes are on the crystal's structure and ground state.", "r²SCAN puts ytterbium's filled 4f states too high, which often closes a gap. In that functional the crystal's electrons nearly fill whole bands, so the real one may well be a semiconductor."]}, "run_times": {"this_property": ["Our DFT code, r²SCAN single point with density of states, 2 runs (11 atoms, 9×9×9 k-mesh, 17×17×17 k-mesh for the density of states): 53 to 87 s each on 16 vCPUs (Intel Xeon).", "Of these, the runs added for the analysis of the shells (methods run: r²SCAN) used 14 vCPU-minutes.", "Of these, the runs added for the analysis of the Fermi level (methods run: r²SCAN) used 23 vCPU-minutes.", "A calculation may also rest on runs that weren't added for it."]}}